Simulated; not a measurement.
{"formula": "NaBiCd2O4", "space_group": "I-4m2", "property": "refractive index and optical absorption", "method": {"name": "r²SCAN by independent particles, moved to HSE06's gap, without excitons, local fields, phonons or spin–orbit coupling", "program": "dft", "known_error": "In our test on PbTe, whose gap spin–orbit coupling nearly closes, this method falsely made it a solar cell of 28% efficiency."}, "notes": ["If p, d or f levels of Bi form a band edge, spin–orbit coupling mixes them, which can shrink the spread between polarisations.", "The onsets share the error of HSE06's gap. In our tests on 56 compounds of Tl, Pb or Bi, HSE06 without spin–orbit coupling missed the measured gap by 0.5 eV on average, and was usually too wide.", "Coordinates of k are in the reciprocal axes of the conventional cell.", "The remaining notes are on the crystal's structure and ground state.", "The ground state's two gaps alone don't show whether spin–orbit coupling has inverted the bands.", "The gap of an oxide of Zn, Cd, In or tetravalent Sn in r²SCAN is often half the real one.", "With spin–orbit coupling a gap in r²SCAN is usually too narrow, unless the bands are inverted, so it needn't be nearer the real one than the gap without."], "caution": "Some of these results are doubtful; see the notes after them.", "values": {"refractive_index_at_long_wavelengths": 2.53, "electronic_permittivity": 6.39, "refractive_index_at_589_nm": 2.83, "refractive_index_at_589_nm_by_polarisation": {"across c": 2.9, "along c": 2.68}, "birefringence_at_long_wavelengths": 0.075, "birefringence_at_589_nm": 0.221, "abbe_number": null, "onset_of_direct_absorption_at_1_per_μm_eV": 1.49, "onset_above_band_gap_eV": 0.05, "onset_of_direct_absorption_at_10_per_μm_eV": 2.35, "direct_absorption_at_589_nm_per_μm": 4.8, "efficiency_of_an_ideal_solar_cell_0.5_μm_thick_by_direct_absorption_percent": 29.8}, "structure": {"cell": {"a": 4.823, "c": 9.34}, "sites": [["Na", "2a", 0, 0, 0], ["Bi", "2c", 0, 0.5, 0.25], ["Cd", "2b", 0, 0, 0.5], ["Cd", "2d", 0, 0.5, 0.75], ["O", "4e", 0, 0, 0.2559], ["O", "4f", 0, 0.5, 0.5026]], "relaxed_in": "r²SCAN", "starting_structure": "a calculated one from the Alexandria database"}, "ground_state": {"method": "r²SCAN", "program": "dft", "energy_above_hull_meV_per_atom": 58, "magnetic_order": "none"}, "notes_on_the_results": {"notes": ["Spin–orbit coupling takes much of HSE06's gap, so this spectrum, which lacks it, may be far from the real one.", "Every transition is moved up by 0.40 eV, which makes the least direct gap 1.45 eV, as in HSE06. That is also its band gap.", "The transition across r²SCAN's least direct gap, at the zone-boundary point k = (0.5, 0.5, 0), is allowed: its Kane energy 2|p|²/m is 1.26 eV, as a mean over polarisations (1.9 across c and 0.00 along c).", "Some polarisation reaches 1 per μm at 1.47 eV, and at 2.98 eV all of them do, a spread of 1.51 eV. By axis, it is first reached at 1.47 eV across c and 2.98 eV along c.", "Up to 8 eV, the mean ε₂, smoothed by 0.1 eV, has peaks of 9.7 at 4.1 eV, 7.6 at 5.0 eV and 3.3 at 7.7 eV.", "Light of 589 nm lies above the direct gap, so the index there is the real part of a complex one, which we haven't tested and which can change fast with the wavelength. The mean index doesn't rise from 656 nm to 486, where it is 2.78 and 2.75, so it has no Abbe number.", "Sunlight (AM1.5G) offers 31.0 mA/cm² above the band gap of 1.45 eV, of which a film 500 nm thick on a mirror, with no reflection at its front, absorbs 28.3. With only the radiative loss of a perfect absorber with that gap, a film's efficiency would be 29.8%.", "Spin–orbit coupling, which is left out, narrows the least direct gap by 0.75 eV, and may move the onsets by as much. The absorption at 589 nm could then be much stronger. A solar cell's efficiency could be far from this one."]}, "run_times": {"this_property": ["HSE06 single point with band energies (8 atoms, 147 k-points, bands at 3 k-points): 27 s on 16 vCPUs (Intel Xeon).", "r²SCAN single point with independent-particle optics (8 atoms, 147 k-points, 69 bands, k·p interpolation between the k-points): 29 s on 4 vCPUs (Intel Xeon).", "r²SCAN single point with independent-particle optics (8 atoms, 147 k-points, 1 k-point for the optics, 11 empty bands): 12 s on 4 vCPUs (Intel Xeon).", "Together these used 9.9 vCPU-minutes."]}}